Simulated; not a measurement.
{"formula": "LaYRhGa", "space_group": "Amm2", "property": "Bader charges", "method": {"name": "r²SCAN, with Bader's analysis of the density", "program": "our DFT code", "known_error": "In our tests on over 100 crystals, our DFT code's and VASP's mean charges of an element differed by 0.01 e in the median, and by about 0.3 e at most, in perchlorates, where our DFT code's match a calculation with all the electrons."}, "notes": ["A Bader charge is not an oxidation state: in a salt it's usually smaller, and in an alloy it also counts how the atoms share the space.", "Our own script averages the atoms' charges, and gives any maximum of the density on a bond between two like atoms of a non-metal or metalloid to those atoms.", "Electrons between the atoms, as in an electride, count as an atom's unless the density has a maximum there."], "values": {"mean_charges_e": {"La": 1.19, "Y": 1.55, "Rh": -1.59, "Ga": -1.16}, "mean_basin_volumes_Å3": {"La": 24.3, "Y": 17.7, "Rh": 28.6, "Ga": 26.4}}, "structure": {"cell": {"a": 4.394, "b": 4.394, "c": 10.049}, "sites": [["La", "2a", 0, 0, 0], ["Y", "2b", 0.5, 0, 0.2942], ["Rh", "2a", 0, 0, 0.7457], ["Ga", "2b", 0.5, 0, 0.598]], "relaxed_in": "r²SCAN", "starting_structure": "a calculated one from the Alexandria database"}, "ground_state": {"method": "r²SCAN", "program": "our DFT code", "energy_above_hull_meV_per_atom": 51, "magnetic_order": "none"}, "run_times": {"this_property": ["Our DFT code, r²SCAN single point with Bader charges (4 atoms, 2,160 k-points): 51 s on 4 vCPUs (AMD EPYC)."]}}